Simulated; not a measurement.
{"formula": "SrPF", "space_group": "Cmcm", "property": "orbital make-up of the electronic states", "method": {"name": "r²SCAN, with Löwdin's projections of the states", "program": "our DFT code", "known_error": "In our tests on 61 crystals, our DFT code and VASP agreed within 0.05 eV on a centre and 1 point on a share nine times in ten, but another choice of orbitals often changes a share by 10 to 60% of itself, and typically moves a centre by 0.1 eV, or by 0.3 for an early metal's d and 0.7 for a metal's p."}, "notes": ["Our DFT code projects the states on free atoms' orbitals, made orthogonal by Löwdin's method, and our own script averages over energy, so counts and shares are approximate.", "A shell's centre is the mean energy of the middle 80% of its filled states, over all its element's atoms, and its marks are the means around their 10% and 90% points. Its count includes its share of the bonds, so a formally empty shell has one too.", "What a shell has below the lowest energy that is counted, as in the 2s bands of N, O and F, is left out, so its count can be short.", "Energies are from the Fermi level, and states are counted down to −12 eV. A shell may have gaps between its marks, so its centre is a mean and needn't be a level. Weight in a distant band can pull a mark far out, and the centre too.", "Densities of states are of both spins, and are converged to about 5%, except beside narrow peaks and in dips. Those at the Fermi level are averaged over about 0.1 eV, so beside a steep edge they take in its tail.", "The rest of the states lies in shells that aren't named, such as most elements' outer s, or in no orbital, as between the atoms. Most metals' empty p shells aren't projected on, so their neighbours' counts and shares take in part of that weight.", "The empty d shell of Sr is projected on for the shares, and not for the counts.", "The d shell of Sr is wide enough to take in part of the neighbours' states, so its weight at the Fermi level can be too high."], "values": {"filled_shells": {"P 3p": {"electrons_per_atom": 3.8, "centre_eV": -3.1, "lower_mark_eV": -6.8, "upper_mark_eV": -0.8}, "F 2p": {"electrons_per_atom": 5.8, "centre_eV": -6.04, "lower_mark_eV": -6.6, "upper_mark_eV": -5.4}}, "states_at_the_fermi_level_per_eV_per_atom": 0.14, "mean_states_per_eV_per_atom_in_ranges_from_the_fermi_level": {"−1.5 to 0 eV": 0.26, "−0.3 to 0 eV": 0.16, "0 to 0.3 eV": 0.14, "0 to 1.5 eV": 0.1}, "shares_at_the_fermi_level_percent": {"P 3p": 69, "Sr 4d": 16, "F 2p": 1, "the rest": 13}, "states_at_the_fermi_level_per_eV_per_atom_of_its_element": {"Sr 4d": 0.067, "P 3p": 0.28, "F 2p": 0.006}}, "structure": {"cell": {"a": 4.173, "b": 13.932, "c": 3.961}, "sites": [["Sr", "4c", 0, 0.1488, 0.25], ["P", "4c", 0, 0.4606, 0.25], ["F", "4c", 0, 0.7445, 0.25]], "relaxed_in": "r²SCAN", "starting_structure": "a calculated one from the Alexandria database"}, "ground_state": {"method": "r²SCAN", "program": "our DFT code", "energy_above_hull_meV_per_atom": 26, "magnetic_order": "none"}, "notes_on_the_results": {"notes": ["Within 1.5 eV of the Fermi level the density of states, per eV and atom and averaged over about 0.1 eV, is highest (0.42) at −1.25 eV. It stays above half of that from −1.88 to −0.53 eV, which reaches beyond those 1.5 eV. Within 1.5 eV of the Fermi level it is lowest (0.078) at +0.65 eV."]}, "run_times": {"this_property": ["Our DFT code, r²SCAN single point with density of states, 2 runs (6 atoms, 9×9×9 k-mesh, 17×17×17 k-mesh for the density of states): 14 to 16 s each on 16 vCPUs (AMD EPYC).", "Of these, the runs added for the analysis of the shells (methods run: r²SCAN) used 3.7 vCPU-minutes.", "Of these, the runs added for the analysis of the Fermi level (methods run: r²SCAN) used 4.3 vCPU-minutes.", "A calculation may also rest on runs that weren't added for it."]}}